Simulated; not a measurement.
{"property": "XPS core-level shifts at a defect", "host": "bulk 2H-WS₂", "formula": "WS2", "space_group": "P6_3/mmc", "defect": "N on a site of S", "symbol": "N_S(-1)", "charge": -1, "series": ["Core-level shifts of the host's atoms around a guest on a site of S in bulk 2H-WS₂"], "method": "Every value is calculated by DFT, and not measured, in the plane-wave PAW program VASP 6.6.1. The cell has 120 sites, on the measured lattice (Schutte et al., Journal of Solid State Chemistry, 1987, doi:10.1016/0022-4596(87)90057-0), with one mean-value k-point, a cutoff of 410 eV and the PAW files N, S_GW and W_sv. The start is the lowest state of this charge in an earlier search of many sites, shapes and spins, in r²SCAN and HSE06. Its relaxation is in the meta-GGA r²SCAN, as a closed shell. That state's bonds, charges and core levels are used to choose at most three atoms, within 5.5 Å of the defect. On that structure, r²SCAN, the screened hybrid HSE06 and the GGA PBEsol give each one's binding energy as the difference of two total energies (ΔSCF), without and with a whole core hole. Its electron leaves the cell, the valence electrons relax, and the atoms and the other core electrons are held. The hole has no spin, and there is no spin–orbit coupling. Such an energy holds a constant of the PAW file, so only its shift is given, from a reference in the same supercell. Our own code aligns each cell with the perfect one by its far atoms' core levels, and takes out the potential of a charged defect's images, as Kumagai and Oba's point charges (Phys. Rev. B 89, 195205) in the crystal's calculated static permittivity. Bader charges are from critic2, with the smooth valence density summed in the whole density's basins, so they can differ from all-electron ones. The warm-ups start from neutral atoms' density, which in a charged cell draws a harmless warning from VASP's mixer (BRMIX).", "definitions": "A positive shift is to a higher binding energy. It's that between two peaks of one sample, with one Fermi level, in the limit of few defects. A defect that moves the Fermi level also moves all the peaks together, which isn't counted. A charged defect's own potential is counted, with no screening by free carriers or by a nearby defect of the other sign. The initial-state part is from the Kohn–Sham core level in the ground state, and the screening part is the rest, which is negative where the electrons screen the hole better than at the reference. The final state is the one that an SCF with a closed shell reached, and there are no satellites, widths or intensities. Few atoms lie beside a dilute defect, so a shift doesn't show that its peak could be seen. A small v is a vacancy.", "lab_check": "This method missed its lab check, whose mark was a mean miss of 25%. On 36 shifts of a host's atom with one or two known bonds changed, r²SCAN's mean miss was 0.63 eV, or 56% of the measured shifts' mean size (59% in HSE06 and 52% in PBEsol). Of the 34 that were measured at 0.3 eV or more, it gave 33 the right sign and 1 almost no shift, but it gave the smaller shift of Si–H in silicon the wrong sign. All are lines of O, C, Si, Ge or As, so no metal's line was checked, and none was measured at a lone defect in a bulk crystal. They are of the same bond at a surface, at an interface or in a film, where its strain, screening and charge differ. Our shift was too large in 13 of the 14 where our defect was charged (mostly O–H), and too small in 15 of the 22 where it was neutral. On 6 shifts between two forms of a guest, mostly in heavily doped or implanted samples, r²SCAN's mean miss was 2.55 eV (89%), with every sign right. Most of that miss is from two shifts in SiO₂ between forms of opposite charge, which it made about 2.5 times too large.", "known_error": "In our tests in r²SCAN, a cell about twice as large moved 35 shifts at 16 charged defects by a mean 0.02 eV (1.5% of their mean size) and at most 0.08, and 12 shifts at 6 neutral ones by a mean 0.04 eV (6%) and at most 0.15, at a deep defect in silicon. A cutoff of 600 eV with harder PAW files for the light elements moved 20 shifts by a mean 0.01 eV (0.7%). Like atoms' core levels in the perfect cells differ by up to 0.04 eV, and mostly by under 0.01, so a shift of under 0.1 eV means little. Searching 61 defects again, with three times the random moves, found a lower state at 7 of their 183 stable charges (4%).", "notes": ["N's own line isn't given, as this defect is the reference for N's other forms in this crystal.", "In our tests on a few gas molecules, the frozen core of this PAW file for S made S 2p shifts about 6% larger than all-electron ΔSCF's in PySCF."], "lines": [{"line": "W 4f", "atom": "W2", "which": "the W whose bonds the defect changes most, or one of several such, which is on or near a site of its own, 2.0 Å from the nearest part of the defect", "neighbours_in_r²SCAN": "1 N at 2.03 Å and 5 S at 2.41 to 2.42 Å", "Bader_charge_in_r²SCAN_e": 1.52, "against": "the line of W in the perfect crystal", "shift_eV": {"r²SCAN": -0.43, "HSE06": -0.43, "PBEsol": -0.43}, "agreement_between_methods": "The three methods agree on the sign. They span 0.00 eV, or 0% of their mean size.", "parts_in_r²SCAN_eV": {"initial_state": -0.47, "screening": 0.04}, "alignment_and_images_included_in_r²SCAN_eV": -0.34, "reference_sites_in_r²SCAN": [{"neighbours": "6 S at 2.40 Å", "Bader_charge_e": 1.38}]}, {"line": "S 2p", "atom": "S5", "which": "of the S at and around the defect, the one with the largest initial-state shift, which is on or near a site of its own, 2.8 Å from the nearest part of the defect", "neighbours_in_r²SCAN": "3 W at 2.41 to 2.42 Å and 1 N at 2.76 Å", "Bader_charge_in_r²SCAN_e": -0.68, "against": "the line of S in the perfect crystal", "shift_eV": {"r²SCAN": -0.64, "HSE06": -0.65, "PBEsol": -0.61}, "agreement_between_methods": "The three methods agree on the sign. They span 0.04 eV, or 6% of their mean size.", "parts_in_r²SCAN_eV": {"initial_state": -0.6, "screening": -0.04}, "alignment_and_images_included_in_r²SCAN_eV": -0.34, "reference_sites_in_r²SCAN": [{"neighbours": "3 W at 2.40 Å", "Bader_charge_e": -0.69}]}], "structure_in_r²SCAN": {"shape": "One N lies 0.53 Å from a 3-fold site of S, with 3 W at 2.03 Å.", "largest_force_eV_per_Å": 0.02, "triplet_above_the_closed_shell_at_this_structure_and_k_point_eV": 1.24, "nearest_and_most_shifted_atoms": {"columns": "atom, x, y and z (Å from the defect's middle), Bader charge (e), and initial-state shift (eV; S 2p and W 4f) from its own site in the perfect crystal, or for one of the defect's own atoms from its reference", "rows": ["N1 0.000 0.000 0.000 -1.23 –", "W2 1.492 0.862 -1.070 +1.52 -0.47", "W3 -1.493 0.863 -1.070 +1.52 -0.47", "W4 0.002 -1.725 -1.069 +1.52 -0.47", "S5 -0.001 -0.001 -2.760 -0.68 -0.60", "S6 -1.540 -2.683 0.524 -0.70 -0.51", "S7 -3.094 0.008 0.524 -0.70 -0.51", "S8 3.095 0.008 0.522 -0.70 -0.51", "S9 1.554 2.677 0.521 -0.70 -0.51", "S10 -1.555 2.679 0.523 -0.70 -0.51", "S11 1.544 -2.687 0.523 -0.70 -0.51", "W12 -3.143 -1.813 -1.037 +1.37 -0.41", "W13 3.143 -1.815 -1.038 +1.37 -0.40", "W14 -0.001 3.630 -1.038 +1.37 -0.40", "S15 -1.566 0.907 3.548 -0.68 -0.20", "S16 0.007 -1.817 3.548 -0.68 -0.20"]}, "primitive_cell_Å": ["3.1530 0.0000 0.0000", "-1.5765 2.7306 0.0000", "0.0000 0.0000 12.3230"], "supercell_matrix": [[0, -4, 0], [1, 0, 1], [-5, -3, 0]], "nearest_image_Å": 12.6}, "run_times": ["r²SCAN relaxation in VASP, with core levels and a triplet's single point (120 atoms): 993 s on 16 vCPUs (AMD EPYC).", "r²SCAN relaxation of the perfect cell in VASP, with core levels (120 atoms): 314 s on 16 vCPUs (AMD EPYC).", "r²SCAN single point in VASP, and its Bader charges in critic2, 2 runs (120 atoms): 170 to 245 s each on 16 vCPUs (AMD EPYC).", "r²SCAN single points without a core hole and with each, in VASP, from a semilocal warm-up, 3 runs (120 atoms): 238 to 657 s each on 16 vCPUs (AMD EPYC).", "HSE06 single point without a core hole, in VASP, from a semilocal warm-up, 2 runs (120 atoms): 916 to 1,240 s each on 16 vCPUs (AMD EPYC, Intel Xeon).", "HSE06 single point with a core hole, in VASP, from a semilocal warm-up, 4 runs (120 atoms): 984 to 2,239 s each on 16 vCPUs (AMD EPYC, Intel Xeon).", "PBEsol single points without a core hole and with each, in VASP, from a semilocal warm-up, 3 runs (120 atoms): 229 to 421 s each on 16 vCPUs (AMD EPYC, Intel Xeon).", "PBEsol single point without a core hole, in VASP, from a semilocal warm-up (120 atoms): 103 s on 16 vCPUs (AMD EPYC)."]}